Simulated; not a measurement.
{"formula": "Sr3Pd2Ga2", "space_group": "Pbcm", "property": "orbital make-up of the electronic states", "method": {"name": "r²SCAN, with Löwdin's projections of the states", "program": "our DFT code", "known_error": "In our tests on 61 crystals, our DFT code and VASP agreed within 0.05 eV on a centre and 1 point on a share nine times in ten, but another choice of orbitals often changes a share by 10 to 60% of itself, and typically moves a centre by 0.1 eV, or by 0.3 for an early metal's d and 0.7 for a metal's p."}, "notes": ["Our DFT code projects the states on free atoms' orbitals, made orthogonal by Löwdin's method, and our own script averages over energy, so counts and shares are approximate.", "A shell's centre is the mean energy of the middle 80% of its filled states, over all its element's atoms, and its marks are the means around their 10% and 90% points. Its count includes its share of the bonds, so a formally empty shell has one too.", "Energies are from the Fermi level, and states are counted down to −12 eV, or −17 for Ga 4s and Ga 4p. A shell may have gaps between its marks, so its centre is a mean and needn't be a level. Weight in a distant band can pull a mark far out, and the centre too.", "Densities of states are of both spins, and are converged to about 5%, except beside narrow peaks and in dips. Those at the Fermi level are averaged over about 0.1 eV, so beside a steep edge they take in its tail.", "The rest of the states lies in shells that aren't named, such as most elements' outer s, or in no orbital, as between the atoms. Most metals' empty p shells aren't projected on, so their neighbours' counts and shares take in part of that weight.", "The empty d shell of Sr is projected on for the shares, and not for the counts.", "The d shell of Sr is wide enough to take in part of the neighbours' states, so its weight at the Fermi level can be too high."], "values": {"filled_shells": {"Pd 4d": {"electrons_per_atom": 9.5, "centre_eV": -3.05, "lower_mark_eV": -3.8, "upper_mark_eV": -2.3}, "Ga 4s": {"electrons_per_atom": 1.5, "centre_eV": -6.08, "lower_mark_eV": -7.1, "upper_mark_eV": -2.0}, "Ga 4p": {"electrons_per_atom": 2.8, "centre_eV": -1.63, "lower_mark_eV": -3.7, "upper_mark_eV": -0.2}}, "states_at_the_fermi_level_per_eV_per_atom": 0.58, "mean_states_per_eV_per_atom_in_ranges_from_the_fermi_level": {"−1.5 to 0 eV": 0.5, "−0.3 to 0 eV": 0.65, "0 to 0.3 eV": 0.43, "0 to 1.5 eV": 0.59}, "shares_at_the_fermi_level_percent": {"Ga 4p": 51, "Sr 4d": 31, "Pd 4d": 8, "Ga 4s": 1, "the rest": 8}, "states_at_the_fermi_level_per_eV_per_atom_of_its_element": {"Sr 4d": 0.42, "Pd 4d": 0.17, "Ga 4s": 0.022, "Ga 4p": 1.03}}, "structure": {"cell": {"a": 6.096, "b": 8.301, "c": 14.208}, "sites": [["Sr", "4d", 0.143, 0.2376, 0.25], ["Sr", "8e", 0.3588, 0.6077, 0.5987], ["Pd", "8e", 0.1268, 0.5288, 0.0902], ["Ga", "4c", 0.1155, 0.25, 0], ["Ga", "4d", 0.3329, 0.5878, 0.25]], "relaxed_in": "r²SCAN", "starting_structure": "a calculated one from the Alexandria database"}, "ground_state": {"method": "r²SCAN", "program": "our DFT code", "energy_above_hull_meV_per_atom": 4, "magnetic_order": "none"}, "notes_on_the_results": {"notes": ["Within 1.5 eV of the Fermi level the density of states, per eV and atom and averaged over about 0.1 eV, is highest (0.89) at +1.20 eV. Within 1.5 eV of the Fermi level it is lowest (0.37) at the lower end of that range."]}, "run_times": {"this_property": ["Our DFT code, r²SCAN single point with density of states, 2 runs (28 atoms, 90 k-points, 440-point k-mesh for the density of states): 2.3 to 4.3 min each on 16 vCPUs (Intel Xeon).", "Of these, the runs added for the analysis of the shells (methods run: r²SCAN) used 69 vCPU-minutes.", "Of these, the runs added for the analysis of the Fermi level (methods run: r²SCAN) used 37 vCPU-minutes.", "A calculation may also rest on runs that weren't added for it."]}}